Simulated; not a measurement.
{"formula": "Nb3AuGa2", "space_group": "Cmmm", "property": "relaxed structure and formation energy", "method": {"name": "r²SCAN", "program": "our DFT code", "known_error": "On alloys and other crystals with few anions or none in our tests, it missed measured formation enthalpies by 0.05 eV per atom and volumes by 1.5% on average. Its competing phases and elements may have used any of our builds. Put on one zero, their energies agreed within 0.13 meV per atom in nine of ten, but about one magnetic run in fifty ended in another state."}, "notes": ["A learned potential took the relaxation's first steps, and DFT finished it. No distortion of lower symmetry was looked for, except any that an order of spins or orbitals brings, so the crystal may be unstable against one.", "The values with spin–orbit coupling rest on a further run, with no atom moved. All the others leave it out. In our tests on six compounds, our DFT code and VASP differed by 0.01 eV per atom on average in the coupling's effect on the formation energy.", "The hull is built from a list of measured and predicted phases of these elements, in the same method. Most of those were relaxed by a learned potential and then loosely by DFT, which in a few left the potential's cell as it was.", "In our tests the cohesive energies of 22 transition metals missed by 0.4 eV per atom on average, and a compound carries its elements' errors in proportion.", "The states at the Fermi level are averaged over about 0.1 eV.", "A label such as Nb1 counts that element's sites, in the structure's order.", "The formation energy is relative to bcc Nb, fcc Au and α-Ga.", "Our list of phases has no other structure of this formula, so none was compared."], "values": {"formation_energy_eV_per_atom": -0.293, "energy_above_hull_meV_per_atom": 85, "cohesive_energy_eV_per_atom": 5.03, "band_gap_eV": 0.0, "states_at_fermi_level_per_eV_per_atom": 0.39, "unenhanced_sommerfeld_coefficient_mJ_per_K2_per_mol_of_atoms": 0.91, "density_g_per_cm3": 10.18, "volume_Å3_per_atom": 16.72, "magnetic_order": "none", "formation_energy_with_spin_orbit_eV_per_atom": -0.309, "band_gap_with_spin_orbit_eV": 0.0, "states_at_fermi_level_with_spin_orbit_per_eV_per_atom": 0.39, "dimensions_of_bonding": 3, "is_polar": false, "nearest_neighbours_Å": {"Nb–Nb": 2.75, "Au–Ga": 2.78}, "neighbours": {"Nb1": "4 Nb at 2.83 Å, 4 Ga at 2.85 Å and 4 Au at 2.95 Å [cuboctahedron]", "Nb2": "4 Nb (2 at 2.75 and 2 at 2.83 Å), 6 Ga (2 at 2.87 and 4 at 2.95 Å) and 2 Au at 2.90 Å [cuboctahedron]", "Au": "4 Ga at 2.78 Å and 8 Nb (4 at 2.90 and 4 at 2.95 Å) [cuboctahedron]", "Ga": "2 Au at 2.78 Å, 8 Nb (2 at 2.85, 2 at 2.87 and 4 at 2.95 Å) and 2 Ga at 2.85 Å [cuboctahedron]"}, "lowest_mixture_of_other_formulas": [{"formula": "Nb3Ga2", "space_group": "P4/mbm", "share_of_atoms": 0.741, "formation_energy_eV_per_atom": -0.449, "structure_is_from": "the Materials Project"}, {"formula": "NbAu2", "space_group": "P6/mmm", "share_of_atoms": 0.167, "formation_energy_eV_per_atom": -0.168, "structure_is_from": "the Materials Project"}, {"formula": "Au3Ga2", "space_group": "Pnma", "share_of_atoms": 0.093, "formation_energy_eV_per_atom": -0.187, "structure_is_from": "Alexandria"}], "energy_above_that_mixture_meV_per_atom": 85}, "structure": {"cell": {"a": 4.07, "b": 11.577, "c": 4.258}, "sites": [["Nb", "2a", 0, 0, 0], ["Nb", "4i", 0, 0.3301, 0], ["Au", "2c", 0.5, 0, 0.5], ["Ga", "4j", 0, 0.1635, 0.5]], "relaxed_in": "r²SCAN", "before_relaxation": {"source": "a calculated one from the Alexandria database", "space_group": "Cmmm", "cell": {"a": 4.145, "b": 11.581, "c": 4.273}, "sites": [["Nb", "2a", 0, 0, 0], ["Nb", "4i", 0, 0.3297, 0], ["Au", "2c", 0.5, 0, 0.5], ["Ga", "4j", 0, 0.1634, 0.5]]}}, "notes_on_the_results": {"notes": ["No lower state came from starting with parallel spins."]}, "run_times": {"relaxation_and_ground_state": ["The learned potential PET-MAD, first guess at the structure, which DFT may not use (6 atoms): 14 s on 4 vCPUs (AMD EPYC).", "Our DFT code, r²SCAN single point, 5 runs (6 atoms): from 9 s (120 k-points, spin-polarised) to 15 s (864 k-points) on 4 vCPUs (AMD EPYC), summing to 56 s.", "Our DFT code, r²SCAN relaxation (6 atoms, 400 k-points, 5 steps): 21 s on 4 vCPUs (AMD EPYC).", "Our DFT code, r²SCAN single point with band energies (6 atoms, 480 k-points, bands at 358 k-points): 7 s on 16 vCPUs (AMD EPYC).", "Our DFT code, r²SCAN single point with density of states (6 atoms, 300 k-points, 2,400-point k-mesh for the density of states): 7 s on 16 vCPUs (AMD EPYC).", "Our DFT code, r²SCAN+SOC single point with density of states (6 atoms, 300 k-points, 2,400-point k-mesh for the density of states): 26 s on 16 vCPUs (AMD EPYC).", "Together these used 17 vCPU-minutes."]}}